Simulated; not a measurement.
{"formula": "Pd3In7", "space_group": "Im-3m", "property": "thermal expansion", "method": {"name": "the quasi-harmonic approximation to first order (Grüneisen's relation), by finite displacements in r²SCAN", "program": "The DFT code for the forces and stresses, with our own scripts for the phonons and their sums", "known_error": "In our test of r²SCAN on 24 metals, mostly elements, the mean coefficient near 300 K was typically 10% from the measured one, and nine in ten were within 27%."}, "notes": ["The phonons are frozen waves at one special wavevector, in a supercell of 40 atoms, with the crystal pulled and pushed by up to 0.8%.", "The modes and the stiffness are kept as at 0 K, so above 300 K a real crystal's coefficient usually rises further than these do.", "The full quasi-harmonic approximation, which lets the crystal soften as it swells, is no surer than the first order. Here the full approximation takes each frequency as a straight line in the strain. In our test on seven cubic crystals, a fifth to a third of its rise over the first-order value came from that simplification.", "In our test, a finer set of wavevectors typically moved the Grüneisen parameter of a group of modes by under 0.1, but by up to 0.4, and its mean frequency by up to 6%.", "The listed modes are at the volume of 0 K, and their Grüneisen parameters are for pressure from all sides. A single mode's is less sure than a group's, above all at a low frequency.", "Left out are defects, melting and other changes of phase, and any anharmonicity beyond the modes' shift with strain.", "A mean coefficient is over the directions, and at one temperature unless a range is named. The bulk moduli are Reuss's bound. Those at 0 and 300 K are the static lattice's at those temperatures' volumes, so they have only the softening that comes from swelling. The modes are grouped by frequency, and their Grüneisen parameters are weighted by heat capacity. Those, the thermal pressures and any compliances are at the volume of 0 K with zero-point motion, and the mean coefficient is the thermal pressure over three times the modulus there."], "caution": "Some of these results are doubtful; see the notes after them.", "values": {"mean_linear_expansion_at_300_K_1e-6_per_K": 14.4, "mean_linear_expansion_by_temperature_1e-6_per_K": {"100 K": 11.6, "200 K": 13.9, "300 K": 14.4, "400 K": 14.6, "500 K": 14.7, "700 K": 14.8, "1000 K": 14.8, "1300 K": null}, "mean_linear_expansion_from_300_to_1000_K_1e-6_per_K": 14.7, "fully_quasi_harmonic_expansion_at_300_K_1e-6_per_K": 15.9, "mean_gruneisen_parameter_at_300_K": 1.92, "mean_frequency_by_third_of_the_modes_cm-1": {"lowest": 58, "middle": 106, "highest": 155}, "gruneisen_parameter_by_third_of_the_modes": {"lowest": 1.3, "middle": 2.1, "highest": 2.4}, "part_of_mean_expansion_by_third_of_the_modes_1e-6_per_K": {"lowest": 3.2, "middle": 5.2, "highest": 5.9}, "thermal_pressure_at_300_K_MPa_per_K": 3.6, "zero_point_swelling_percent_of_volume": 0.37, "volume_at_300_K_Å3_per_atom": 21.75, "density_at_300_K_g_per_cm3": 8.58, "static_bulk_modulus_GPa": 86, "bulk_modulus_at_0_K_GPa": 84, "bulk_modulus_at_300_K_GPa": 80, "heat_capacity_at_constant_pressure_at_300_K_J_per_K_mol_atoms": 25.2, "specific_heat_at_300_K_J_per_g_K": 0.224, "electrons_part_of_heat_capacity_J_per_K_mol_atoms": 0.2, "calculated_wavevectors": [{"at": "H", "modes_as_cm-1_and_gruneisen_parameter": [[44, -0.6], [44, -0.6], [44, -0.6], [49, 1.3], [49, 1.3], [49, 1.3], [50, 1.9], [50, 1.9], [50, 1.9], [51, 1.3], [51, 1.3], [51, 1.3], [66, 2.7], [66, 2.7], [66, 2.7], [73, 1.1], [73, 1.1], [73, 1.1], [77, 1.4], [77, 1.4], [77, 1.4], [78, 2.8], [78, 2.8], [90, 2.2], [90, 2.2], [90, 2.2], [100, 2.0], [100, 2.0], [100, 2.0], [102, 1.1], [104, 1.9], [104, 1.9], [115, 2.4], [123, 2.3], [123, 2.3], [123, 2.3], [129, 2.1], [129, 2.1], [129, 2.1], [131, 2.0], [137, 2.8], [137, 2.8], [137, 2.8], [139, 2.4], [139, 2.4], [139, 2.4], [143, 2.6], [143, 2.6], [143, 2.6], [146, 2.1], [146, 2.1], [155, 2.2], [155, 2.2], [155, 2.2], [176, 2.46], [176, 2.46], [178, 2.46], [178, 2.46], [178, 2.46], [199, 2.24]]}]}, "structure": {"cell": {"a": 9.502}, "sites": [["Pd", "12e", 0.3482, 0, 0], ["In", "12d", 0.25, 0, 0.5], ["In", "16f", 0.1618, 0.1618, 0.1618]], "relaxed_in": "r²SCAN", "starting_structure": "a calculated one from the Materials Project"}, "ground_state": {"method": "r²SCAN", "program": "dft", "energy_above_hull_meV_per_atom": 0, "magnetic_order": "none"}, "notes_on_the_results": {"notes": ["The wavevectors were chosen by the learned potentials PET-OMAD and PET-MAD, which give 13.6 and 17.2 × 10⁻⁶/K for the mean coefficient at 300 K, on structures that the potentials relaxed and DFT didn't. In our tests such a set typically missed a denser one's mean coefficient by 1%, and one time in ten by 4%.", "By 1300 K its mean length has changed by over 1.7%, beyond which this first-order theory isn't trusted. At face value, and if the crystal stays solid, its mean coefficient is 14.9 × 10⁻⁶/K at 1300 K, which isn't counted as a result.", "Modes with a negative Grüneisen parameter cancel 2% of what the rest adds to the mean coefficient.", "In DFT the crystal has no imaginary mode at the wavevectors that were calculated for these numbers, near the volume that zero-point motion gives it. The electrons are smeared by 0.25 eV, which can hide an instability that comes from states near the Fermi level. The crystal is stable throughout the zone in the learned potentials PET-OMAD, PET-MAD and PET-OMat, on structures that the potentials relaxed and DFT didn't.", "A separate calculation of its harmonic spectrum, by frozen waves, found no imaginary mode at its own wavevectors."]}, "run_times": {"this_property": ["The learned potential PET-OMAD, relaxation, and quasi-harmonic phonons in supercells (20-atom unit cell): 2.1 min on 4 vCPUs (AMD EPYC).", "The learned potential PET-MAD, relaxation, and quasi-harmonic phonons in supercells (20-atom unit cell): 3.5 min on 4 vCPUs (AMD EPYC).", "The learned potential PET-OMat, relaxation, and quasi-harmonic phonons in supercells (20-atom unit cell): 2.2 min on 4 vCPUs (AMD EPYC).", "r²SCAN single point, 10 runs (20 atoms, 5×5×5 k-mesh): 20 to 28 s each on 4 vCPUs (AMD EPYC), summing to 4.1 min.", "r²SCAN single point, 6 runs (40 atoms, 36 k-points): 50 to 59 s each on 16 vCPUs (AMD EPYC), summing to 5.3 min.", "Together these used 2.2 vCPU-hours."]}}